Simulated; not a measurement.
{"formula": "TlBa2PrCu2O7", "space_group": "P4/mmm", "property": "surface energy and band edges", "of": {"face": "(1 0 0)", "terminations": ["Ba2PrO3, with TlCu2O4 at 1.95 Å beneath it as cut", "TlCu2O4, with Ba2PrO3 at 1.95 Å beneath it as cut"]}, "method": {"name": "r²SCAN on a slab", "program": "our DFT code"}, "notes": ["The cut breaks 12.2 Ba–O (2.80 to 2.94 Å), 4.1 Cu–O (1.95 Å), 4.1 Pr–O (2.49 Å) and 4.1 Tl–O (2.75 Å) bonds per nm², for the two new faces together.", "The slab's two sides differ, so its energy and stress are their means, and any pair of numbers is in the order of the terminations.", "The slab is bare and stoichiometric. A learned potential (PET-OMat) chose its cut.", "The values leave out spin–orbit coupling.", "The remaining notes are on the crystal's structure and ground state.", "Pr is calculated as trivalent, with its 4f electrons held in the core, so their moment and levels are left out. Its PAW file is pslibrary's, regenerated with an added f projector that was set by agreement with VASP.", "Pr's filled 4f level can really lie above the anions' bands, and narrow the gap greatly.", "The ground state's values with spin–orbit coupling are our DFT code's without it, plus the changes that VASP finds in r²SCAN, since our DFT code can't add it with our PAW files that hold 4f electrons in the core.", "r²SCAN can choose the wrong magnetic order, or give one to a crystal that really has none."], "caution": "Some of these results are doubtful; see the notes after them.", "structure": {"cell": {"a": 3.892, "c": 12.68}, "sites": [["Tl", "1a", 0, 0, 0], ["Ba", "2h", 0.5, 0.5, 0.2034], ["Pr", "1d", 0.5, 0.5, 0.5], ["Cu", "2g", 0, 0, 0.3638], ["O", "1c", 0.5, 0.5, 0], ["O", "2g", 0, 0, 0.1636], ["O", "4i", 0, 0.5, 0.3771]], "relaxed_in": "r²SCAN", "starting_structure": "a calculated one from the Open Quantum Materials Database", "slab": {"atoms": 130, "thickness_A": 19.5, "surface_cell": {"a": 7.78, "b": 12.68, "gamma": 90.0}}}, "values": {"mean_surface_energy_J_per_m2": null, "ionisation_energy_eV": null, "electron_affinity_eV": null}, "ground_state": {"method": "r²SCAN", "program": "our DFT code", "energy_above_hull_meV_per_atom": 0, "magnetic_order_without_4f_moments": "antiferromagnetic"}, "notes_on_the_results": {"notes": ["As cut, the slab seems to have an electric field inside, from a polar cut or from charge that passes between its sides, and it wasn't relaxed. Another termination of this face needn't have one. Such a field tilts a slab's levels, and makes its energy depend on its thickness. So its figures are unreliable, and none is given as a value.", "The remaining notes are on the crystal's structure and ground state.", "Without a U, the gap in r²SCAN of a compound with moments on an open d shell can be several times too narrow."], "on_the_method": {"known_error": "None applies, since it gives no value."}}, "run_times": {"this_property": ["The learned potential PET-OMat, first guess at the structure, which DFT may not use (26 atoms): 8 s on 4 vCPUs (Intel Xeon).", "The learned potential PET-OMat, screening and relaxations of candidate slabs, 7 runs: from 11 s (at most 96 atoms) to 6.1 min (at most 200 atoms, 9 faces) on 16 vCPUs, summing to 15 min.", "Our DFT code, r²SCAN relaxation in a fixed cell, 9 runs (spin-polarised, cell with vacuum): from 1.8 min (78 atoms, 6 k-points, 7 steps) to 24 min (156 atoms, 15 k-points, 9 steps) on 16 vCPUs, summing to 81 min.", "Our DFT code, r²SCAN relaxation in a fixed cell (130 atoms, 15 k-points, spin-polarised, cell with vacuum, 6 steps): 11 min on 32 vCPUs (Intel Xeon).", "Our DFT code, r²SCAN single point, 23 runs (spin-polarised): from 31 s (26 atoms, 108 k-points) to 27 min (156 atoms, 28 k-points, cell with vacuum) on 16 vCPUs, summing to 2.4 h.", "Our DFT code, r²SCAN single point, 4 runs (130 atoms, spin-polarised, cell with vacuum): from 6.3 min to 16 min (both of those: 28 k-points) on 32 vCPUs (AMD EPYC), summing to 43 min.", "Our DFT code, r²SCAN single point with band energies, 3 runs (spin-polarised): from 31 s (26 atoms, 64 k-points, bands at 1 k-point) to 10 min (130 atoms, 12 k-points, bands at 14 k-points, cell with vacuum) on 16 vCPUs, summing to 16 min.", "Our DFT code, r²SCAN single point with band energies (26 atoms, 16 k-points, bands at 1 k-point, spin-polarised): 33 s on 4 vCPUs (Intel Xeon).", "Our DFT code, HSE06 single point with band energies (26 atoms, 16 k-points, bands at 1 k-point, spin-polarised): 6.5 min on 16 vCPUs (Intel Xeon).", "Our DFT code, HSE06 single point, with its SCF unconverged (78 atoms, 6 k-points, spin-polarised, cell with vacuum): 27 min on 32 vCPUs (Intel Xeon).", "Our DFT code, HSE06 single point, unfinished (78 atoms, 6 k-points, spin-polarised, cell with vacuum): 20 h on 32 vCPUs (Intel Xeon).", "Together these used 753 vCPU-hours.", "These runs were for 7 cuts of its faces together."]}}